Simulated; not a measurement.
{"formula": "Ba2ZnGeN", "space_group": "P2_1/m", "property": "orbital make-up of the electronic states", "method": {"name": "r²SCAN+rVV10, with Löwdin's projections of the states", "program": "our DFT code", "known_error": "In our tests on 61 crystals, our DFT code and VASP agreed within 0.05 eV on a centre and 1 point on a share nine times in ten, but another choice of orbitals often changes a share by 10 to 60% of itself, and typically moves a centre by 0.1 eV, or by 0.3 for an early metal's d and 0.7 for a metal's p."}, "notes": ["Our DFT code projects the states on free atoms' orbitals, made orthogonal by Löwdin's method, and our own script averages over energy, so counts and shares are approximate.", "A shell's centre is the mean energy of the middle 80% of its filled states, over all its element's atoms, and its marks are the means around their 10% and 90% points. Its count includes its share of the bonds, so a formally empty shell has one too.", "What a shell has below the lowest energy that is counted, as in the 2s bands of N, O and F, is left out, so its count can be short.", "In our tests against measurement (in arXiv:1505.05245 and arXiv:2007.11150), r²SCAN put the d states of Zn and Cd 1.6 to 3.2 eV too high.", "Densities of states are of both spins, and are converged to about 5%, except beside narrow peaks and in dips. Those at the Fermi level are averaged over about 0.1 eV, so beside a steep edge they take in its tail.", "The rest of the states lies in shells that aren't named, such as most elements' outer s, or in no orbital, as between the atoms. Most metals' empty p shells aren't projected on, so their neighbours' counts and shares take in part of that weight.", "The empty d shell of Ba is projected on for the shares, and not for the counts.", "The d shell of Ba is wide enough to take in part of the neighbours' states, so its weight at the Fermi level can be too high.", "These states are calculated without spin–orbit coupling, which would split Ba 5p."], "caution": "The crystal's structure or ground state is in some doubt; see the notes after the results.", "values": {"filled_shells": {"Ba 5p": {"electrons_per_atom": 6.0, "centre_eV": -12.84, "lower_mark_eV": -13.7, "upper_mark_eV": -11.9}, "Zn 3d": {"electrons_per_atom": 9.9, "centre_eV": -6.84, "lower_mark_eV": -7.2, "upper_mark_eV": -6.6}, "Ge 4s": {"electrons_per_atom": 1.8, "centre_eV": -7.61, "lower_mark_eV": -8.4, "upper_mark_eV": -4.3}, "Ge 4p": {"electrons_per_atom": 3.8, "centre_eV": -1.09, "lower_mark_eV": -3.4, "upper_mark_eV": -0.2}, "N 2p": {"electrons_per_atom": 4.7, "centre_eV": -1.54, "lower_mark_eV": -3.4, "upper_mark_eV": -0.5}}, "states_at_the_fermi_level_per_eV_per_atom": 0.37, "mean_states_per_eV_per_atom_in_ranges_from_the_fermi_level": {"−1.5 to 0 eV": 0.82, "−0.3 to 0 eV": 0.66, "0 to 0.3 eV": 0.34, "0 to 1.5 eV": 0.22}, "shares_at_the_fermi_level_percent": {"Ge 4p": 54, "Ba 5d": 21, "N 2p": 14, "Zn 3d": 1, "Ge 4s": 1, "the rest": 8}, "states_at_the_fermi_level_per_eV_per_atom_of_its_element": {"Ba 5d": 0.2, "Zn 3d": 0.027, "Ge 4s": 0.014, "Ge 4p": 1.0, "N 2p": 0.25}}, "structure": {"cell": {"a": 7.41, "b": 3.987, "c": 9.437, "beta": 108.91}, "sites": [["Ba", "2e", 0.1861, 0.25, 0.3772], ["Ba", "2e", 0.2025, 0.25, 0.9638], ["Zn", "2e", 0.5487, 0.25, 0.7555], ["Ge", "2e", 0.6694, 0.25, 0.3015], ["N", "2e", 0.8214, 0.25, 0.8303]], "relaxed_in": "r²SCAN+rVV10", "starting_structure": "a calculated one from the Alexandria database"}, "ground_state": {"method": "r²SCAN+rVV10", "program": "our DFT code", "energy_above_hull_meV_per_atom": 62, "magnetic_order": "ferromagnetic", "kind_of_order_is_decided_in_this_method": false}, "notes_on_the_results": {"notes": ["Energies are from the Fermi level, and states are counted down to −12 eV, or −17 for Ba 5p, Zn 3d and Ge 4s. A shell may have gaps between its marks, so its centre is a mean and needn't be a level. Weight in a distant band can pull a mark far out, and the centre too.", "Within 1.5 eV of the Fermi level the density of states, per eV and atom and averaged over about 0.1 eV, is highest (1.27) at the lower end of that range. Within 1.5 eV of the Fermi level it is lowest (0.086) at +0.55 eV.", "The remaining notes are on the crystal's structure and ground state.", "The magnetic order is undecided, since the lowest states are too close to rank with confidence. DFT often gives a metal weak moments that the real one lacks, so this one's may not be real."]}, "run_times": {"this_property": ["Our DFT code, r²SCAN+rVV10 single point with density of states, 4 runs (10 atoms, 1,360-point k-mesh for the density of states, spin-polarised): from 92 s (180 k-points) to 3.3 min (672 k-points) on 16 vCPUs (AMD EPYC), summing to 8.3 min.", "Of these, the runs added for the analysis of the shells (methods run: r²SCAN+rVV10) used 78 vCPU-minutes.", "Of these, the runs added for the analysis of the Fermi level (methods run: r²SCAN+rVV10) used 56 vCPU-minutes.", "A calculation may also rest on runs that weren't added for it."]}}